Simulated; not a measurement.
{"formula": "Zr3Al", "space_group": "Pm-3m", "property": "the elastic constants, and the bulk, shear and Young's moduli, in a hybrid", "method": {"name": "small strains in a hybrid, starting from the crystal as relaxed in r²SCANh", "program": "dft", "run_in": "r²SCANh", "as_run": ["The DFT code strained the relaxed crystal in r²SCANh. Its stresses are corrected for a coarse k-mesh by runs of r²SCAN. r²SCAN has next to no gap there, so that correction is rough. With unscreened exchange a metal's shear constants may be further off."], "in_general": "The crystal is strained slightly along each independent direction, in the hybrid that relaxed it and its own magnetic order. Each cell's atoms are relaxed on a coarse k-mesh, and r²SCAN's change of stress on a fine one corrects for that, except in a magnetic or correlated insulator, or where a strain nearly closes r²SCAN's gap. The moduli are Hill's means at 0 K. The DFT code relaxes the crystal and each strained cell's atoms, and gives the stresses. Our own scripts combine them and fit the constants.", "caveats": ["Those differ slightly, which adds to the error of any difference between the runs, and can by itself fail a check."]}, "caution": "Some of these results are doubtful; see the notes after them.", "structure": {"cell": {"a": 4.372}, "sites": [["Zr", "3c", 0, 0.5, 0.5], ["Al", "1a", 0, 0, 0]], "relaxed_in": "r²SCANh", "starting_structure": "a calculated one from the Materials Project"}, "values": {"bulk_modulus_in_GPa": 104, "shear_modulus_in_GPa": 63, "Young's_modulus_in_GPa": 158}, "notes_on_the_results": {"notes": ["The DFT code strained the relaxed crystal in r²SCANh. Its stresses are corrected for a coarse k-mesh by runs of r²SCAN. r²SCAN has next to no gap there, so that correction is rough. With unscreened exchange a metal's shear constants may be further off.", "Elastic constants in GPa (atoms relaxed under strains of about 2%): C₁₁ = 163, C₁₂ = 74.6, C₄₄ = 80.4.", "A polycrystal, by Hill's mean: bulk modulus 104 GPa, shear modulus 63.2 GPa, Young's modulus 158 GPa, Poisson's ratio 0.25.", "With 500 k-points on the coarse mesh in place of 256, the bulk and shear moduli are 104 and 63.5 GPa, and single strains' stiffnesses move by up to 2%.", "Held at the hybrid's lattice and not its own, and with its atoms relaxed, r²SCAN gives a bulk modulus of 103 GPa and a shear modulus of 59.5 GPa."], "on_the_method": {"caveats": ["With 500 k-points on the coarse mesh in place of 256, the bulk and shear moduli are 104 and 63.5 GPa, and single strains' stiffnesses move by up to 2%."]}}, "run_times": {"this_calculation": ["r²SCAN relaxation in a fixed cell for the elastic constants, 3 runs (4 atoms, 17×17×17 k-mesh, 1 step): 4 to 16 s each on 16 vCPUs, summing to 31 s.", "r²SCANh relaxation in a fixed cell for the elastic constants, 2 runs (4 atoms, 256 k-points, 1 step): 34 to 56 s each on 16 vCPUs.", "r²SCAN single point for the elastic constants, 4 runs (4 atoms): from 5 s (256 k-points) to 6 s (500 k-points) on 4 vCPUs (AMD EPYC), summing to 21 s.", "r²SCAN single point for the elastic constants, 2 runs (4 atoms, 17×17×17 k-mesh): 5 s each on 16 vCPUs (AMD EPYC).", "r²SCANh single point for the elastic constants, 2 runs (4 atoms, 500 k-points): 37 s to 1.7 min each on 16 vCPUs (AMD EPYC).", "Together these used 73 vCPU-minutes."]}}